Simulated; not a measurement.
{"step": "MoCp(CO)2(NO)* → MoCp(CO)2* + NO*", "covered_by": "H*, 18 in the cell, or 10.8 a nm²", "abbreviations": {"Cp": "cyclopentadienyl, C5H5"}, "face": "Mo(321)", "about": "Part of a network of reactions for the thermal atomic layer deposition of Mo on itself. The slab was cut from the crystal at rev-vdW-DF2's lattice (a = 3.149 Å), and is 8.2 Å thick, with its lowest 45% of atoms held. It has narrow (110) terraces, between close-packed steps. In rev-vdW-DF2's tests of this slab with Cl, CO and an adatom, a finer k-mesh than the energies' moved an energy of adsorption by up to 0.02 eV (0.9%), a wider cell (where the site was the same) by 0.010 eV (0.5%), and more held layers by 0.007 eV (0.4%), where the percentages are of those energies' mean size.", "method": "Plane-wave PAW DFT in our DFT code. rev-vdW-DF2 made the structures and vibrations, from starts that learned potentials proposed, and r²SCAN+rVV10, optB88-vdW and RPBE are single points on those structures. optB88-vdW is close kin to rev-vdW-DF2, so their agreement shows little. RPBE has no dispersion, so it binds large fragments too weakly, to the slab and to each other. A star marks what is adsorbed. Energies are electronic, with no zero-point energy unless they say so. PET-MAD ran with D3 dispersion. The slab is Mo99, with its lowest 45 atoms held, in a cell of 1.67 nm² by 25 Å, with a dipole correction. Its k-mesh is 2×2 shifted for structures and 2×2 shifted for energies, which are extrapolated from a Gaussian smearing of 0.2 eV. Each energy had a search for lower electronic states. rev-vdW-DF2's also tested for a magnet, and the other methods have spin only where it found one. In a bond or a structure the slab's atoms are marked (s) and the layer's (l), and z is from the slab's highest atom under the layer alone. Atoms count as bonded within 1.22 times the sum of their covalent radii plus 0.1 Å, and hollows of different stacking aren't told apart. Wavenumbers are with the slab held still, so by the reduced mass the stretch of a bond to one of its atoms is too low, by up to about half where that atom is much the lighter. The layer is held still too, so the stretch of a heavy atom's bond to one of its light atoms can be several times too low. The layer's copies are spectators, and whatever the equation names is added to them. Every structure has that same count, which stay whole on the slab but are arranged anew, and its energy is taken against the layer alone, as its own search arranged it, which needn't be the lowest way. What is added can squeeze the spectators into the rest of a small cell, which can cost more than on a wide face at this coverage. Only a metal atom that is added, bare or in a complex, may bond to spectators, and not if one of its ligands is their like. Any other bond to one counts as another species, and so as another step. Whether such a layer would form, or last at a process's temperature, isn't tested here. Each reactant and product is at its lowest found, in a cell of its own with the whole layer. But MoCp(CO)2(NO)* was sought by landing the free molecule, so a lower form may lie behind a barrier. A path may pass through such a form, and the values still count from the given one.", "the_layer_alone_in_rev-vdW-DF2": {"copies_by_their_bonds": {"H to 2 Mo": 9, "H to 3 Mo": 9}}, "search": "The learned potential PET-MAD began 18 scans and 40 guesses with the bonds half made, tried tops in 80 further arrangements of the spectators, and refined the lowest. Another search began from a low pose of MoCp(CO)2(NO)* that DFT had relaxed. DFT tried only the lowest few paths, and a lower one may exist. Moves between sites, of the spectators too, are taken to be faster than the step.", "known_errors": ["Against 15 barriers of small molecules on Ru, Rh, Ir and NiAl, derived from measurements (three are those of functionals that match molecular beams, one of them RPBE), the mean absolute error was 0.41 eV (46% of the mean size) in rev-vdW-DF2, 0.50 (55%) in r²SCAN+rVV10, 0.35 (39%) in optB88-vdW and 0.16 (18%) in RPBE. On average rev-vdW-DF2 put the 7 from the gas 0.56 eV (77%) too low, the 5 splittings on the surface 0.29 eV (31%) too low and the 3 recombinations 0.28 eV (22%) too high. In rev-vdW-DF2, 29 differences between them of over 0.2 eV (0.87 on average) were 58% off, and 86% had the right sign. So rev-vdW-DF2 missed our pass mark (0.2 eV and 25%, with differences under 50% off and 85% right in sign). RPBE met it. Trends between faces are barely tested. No measured case had a halogen, a precursor or a large ligand, or was on Mo or a silicide.", "In all 26 whole reactions that were checked against tabulated enthalpies (of metal halides, carbonyls and RuO₄), all four methods put the way from the gaseous precursor to the film too far uphill, by a mean 1.6 to 1.9 eV a molecule (47% to 57% of the mean size). Their spread doesn't show this error, and how it's shared among the steps is unknown.", "That check is of clean faces. Among spectators only two values were checked, water's binding among O on Ru and CO's barrier to burning among O on Rh (with 0.44 of a layer, against the measured 0.5), and the mean absolute error was 0.18 eV (20% of the mean size) in rev-vdW-DF2, 0.33 (37%) in r²SCAN+rVV10, 0.18 (21%) in optB88-vdW and 0.27 (30%) in RPBE. These are too few for a pass.", "A lower arrangement may exist. A fragment that is no step's reactant has seldom had such a start.", "Of 161 random states and tops on covered faces, a search twice as long from another seed found one lower by over 0.1 eV for 29 (18%), by 1.12 eV at most, and only a higher one for 25. It found one for 1 of the 2 that had none.", "In 14 random cases with no spin in the narrower cells, VASP's r²SCAN+rVV10 gave the saddles' heights over their two ends within 0.008 eV of this program's on average (1.0% of their mean size), and 0.04 eV at worst."], "outcome": "The top is a saddle that was converged on DFT's forces, with a negative curvature along its mode. DFT relaxations from its two sides gave the structures before and after it. Those could stop at 0.05 eV/Å, so either may be a shelf and no true minimum.", "top_above_the_reactants_eV": {"covered": {"rev-vdW-DF2": 0.85, "r²SCAN+rVV10": 0.88, "optB88-vdW": 0.89, "RPBE": 0.85, "range": "0.04 eV, 5% of their mean size (0.04 eV without RPBE)"}}, "top_above_the_free_molecule_eV": {"covered": {"rev-vdW-DF2": -3.93, "r²SCAN+rVV10": -4.43, "optB88-vdW": -3.51, "RPBE": -0.55, "range": "3.88 eV, 125% of their mean size (0.92 eV without RPBE)", "signs": "agree"}}, "entrance": "PET-MAD pressed the molecule through the layer onto the slab and lifted it off in several ways, and DFT relaxed only the highest point of the lowest one or two, with the height of its centre held and springs that keep its bonds from stretching far, which can raise it. A point whose layer then moved by over 0.8 Å is passed over, so the easiest way in may be lower. It lay 3.6 Å from the slab, and at -0.45 eV against the free molecule in rev-vdW-DF2. So no clear barrier over the gas was seen, but the potential may hide one further in.", "rates": {"about": "By transition-state theory, at kT/h over the highest in free energy of the top and the two sides, with no tunnelling, diffusion or count of equivalent paths. Where two fragments meet, a constant is per site, and is to be multiplied by both coverages. The adsorbate's atoms vibrate harmonically on a rigid slab, with imaginary modes and those under 50 cm⁻¹ raised to that, which understates the entropy of what is loosely bound. They leave out the layer's own vibrations and the entropy of its arrangements. The products apart have no energy here, so no rise to them is counted.", "°C": [200, 300, 400], "forward": {"rev-vdW-DF2_zero_point_change_to_the_top_eV": -0.03, "rev-vdW-DF2_prefactor_over_the_top_at_300_°C_per_s": "8.6e+12", "log10_rate_constant_per_s": {"rev-vdW-DF2": [4.1, 5.7, 6.8], "r²SCAN+rVV10": [3.8, 5.4, 6.6], "optB88-vdW": [3.7, 5.3, 6.5], "RPBE": [4.1, 5.7, 6.8], "range": [0.4, 0.4, 0.3], "range_without_RPBE": [0.4, 0.4, 0.3]}}, "from_the_gas": {"about": "Of an ideal gas that is trapped at every collision, and then either leaves or takes this step, on 15 sites a nm². It assumes a free way to where the path begins, which may be a ready hole in the layer, so the real chance may be orders of magnitude lower.", "collisions_per_site_and_s_at_10_Pa": [5100.0, 4700.0, 4300.0], "log10_chance_per_collision_if_the_way_in_is_free": {"rev-vdW-DF2": [0.0, 0.0, 0.0], "r²SCAN+rVV10": [0.0, 0.0, 0.0], "optB88-vdW": [0.0, 0.0, 0.0], "RPBE": [-2.1, -3.2, -3.9], "range": [2.1, 3.2, 3.9], "range_without_RPBE": [0.0, 0.0, 0.0]}}}, "in_rev-vdW-DF2": {"apart": {"MoCp(CO)2(NO)*": "Mo to 5 Mo; C to 3 Mo; O to 2 Mo (×2); C to 4 Mo; O to 3 Mo; N to 3 Mo"}, "along_the_path": {"before": {"eV_against_the_top_on_the_structures_mesh": -0.84, "parting_Mo1–N16_Å": 2.09, "bonded": "Mo to 5 Mo; C to 3 Mo; O to 2 Mo (×2); C to 4 Mo; O to 3 Mo; N to 3 Mo"}, "top": {"eV_against_the_top_on_the_structures_mesh": 0.0, "parting_Mo1–N16_Å": 3.1, "bonded": "Mo to 5 Mo; C to 3 Mo; O to 2 Mo (×2); C to 4 Mo; O to 3 Mo; N to 4 Mo"}, "after": {"eV_against_the_top_on_the_structures_mesh": -0.05, "parting_Mo1–N16_Å": 3.31, "bonded": "Mo to 5 Mo; C to 3 Mo; O to 2 Mo (×2); C to 4 Mo; O to 3 Mo; N to 4 Mo"}}, "at_the_top": {"bonds_to_the_slab_Å": {"Mo1–Mo(s)": [2.85, 2.86, 2.86, 2.94, 3.0], "C12–Mo(s)": [2.13, 2.17, 2.26], "O13–Mo(s)": [2.18, 2.19], "C14–Mo(s)": [2.21, 2.24, 2.3, 2.43], "O15–Mo(s)": [2.15, 2.44, 2.45], "N16–Mo(s)": [1.99, 2.03, 2.2, 2.43], "O17–Mo(s)": [2.2, 2.23]}, "own_bonds_Å": {"Mo1–C2": 2.33, "Mo1–C4": 2.34, "C2–C4": 1.43, "Mo1–C6": 2.35, "C4–C6": 1.42, "Mo1–C8": 2.36, "C6–C8": 1.43, "Mo1–C10": 2.35, "C2–C10": 1.43, "C8–C10": 1.42, "Mo1–C12": 2.15, "C12–O13": 1.4, "Mo1–C14": 2.07, "C14–O15": 1.41, "N16–O17": 1.42}, "bader_charge_e": -3.49, "bader_charges_e": {"Mo1": 0.99, "C2": -0.13, "C4": -0.12, "C6": -0.12, "C8": -0.12, "C10": -0.13, "C12": -0.35, "O13": -1.03, "C14": -0.45, "O15": -1.03, "N16": -0.74, "O17": -0.65}, "work_function_eV": {"the_layer_alone": 5.09, "with_it": 4.59}, "wavenumbers_cm-1": "42i 46 73 94 136 160 169 234 275 279 300 321 329 332 340 343 352 366 379 402 528 549 587 588 592 606 799 810 819 820 827 832 890 896 905 939 992 999 1044 1051 1108 1242 1346 1353 1406 1415 3135 3143 3150 3154 3165", "to_the_nearest_spectators_Å": ["O15–H(l) 2.47", "O17–H(l) 2.60", "N16–H(l) 2.61"]}}, "notes": ["The clean face's top is no saddle."], "doubts": ["Some of these results are doubtful; see the notes after them."], "notes_on_the_results": {"doubts": ["In rev-vdW-DF2 1 of 4 starts of MoCp(CO)2(NO)* didn't stay as they were. The lowest of those became MoCpN(CO)2* + O*, 2.82 eV below the given state, which may be short-lived.", "On PET-MAD 11 of 64 starts of MoCp(CO)2(NO)* on the clean face broke up, so it may split as it lands. Its state is only the lowest that stayed whole."]}, "run_times": ["a search for a fragment's layers with the learned potential PET-MAD (139 atoms): 1,909 s on 16 vCPUs (AMD EPYC).", "anneals by molecular dynamics, and relaxations with a learned potential, and not DFT (117 atoms): 124 s on one shared H100.", "relaxations with a learned potential, and not DFT (117 atoms): 2 s on one shared H100.", "rev-vdW-DF2 relaxation of a slab in our DFT code, 4 runs (117 atoms): 101 to 269 s each on 16 vCPUs (AMD EPYC, Intel Xeon).", "rev-vdW-DF2 single point on a slab in our DFT code, with a search for lower electronic states, 4 runs (117 to 134 atoms): 66 to 1,086 s each on 16 vCPUs (AMD EPYC, Intel Xeon).", "a search for a fragment's poses with the learned potential PET-MAD (116 atoms): 891 s on 16 vCPUs (AMD EPYC).", "a search for a step's saddles with the learned potential PET-MAD, 4 runs (116 to 134 atoms): 1,552 to 2,276 s each on 16 vCPUs (AMD EPYC, Intel Xeon).", "a search for a fragment's poses among spectators with the learned potential PET-MAD (134 atoms): 1,571 s on 16 vCPUs (AMD EPYC).", "rev-vdW-DF2 search for a saddle and its ends in our DFT code, with the learned potential PET-MAD choosing the steps, 3 runs (134 atoms): 3,472 to 7,172 s each on 16 vCPUs (AMD EPYC, Intel Xeon).", "r²SCAN+rVV10 single point on a slab in our DFT code, with a search for lower electronic states, 2 runs (117 to 134 atoms): 314 to 689 s each on 16 vCPUs (AMD EPYC, Intel Xeon).", "optB88-vdW single point on a slab in our DFT code, with a search for lower electronic states, 2 runs (117 to 134 atoms): 72 to 135 s each on 16 vCPUs (AMD EPYC, Intel Xeon).", "RPBE single point on a slab in our DFT code, with a search for lower electronic states, 2 runs (117 to 134 atoms): 75 to 104 s each on 16 vCPUs (Intel Xeon).", "rev-vdW-DF2 force constants of an adsorbate by finite differences in our DFT code, 3 runs (134 atoms): 1,730 to 2,100 s each on 16 vCPUs (Intel Xeon)."]}